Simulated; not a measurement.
{"formula": "Na5Sm4Si4O16F", "space_group": "I-4", "property": "infrared spectrum", "method": {"name": "r²SCAN, from the harmonic vibrations at Γ and the Born charges", "program": "our DFT code", "known_error": "In our tests of r²SCAN on 200 measured infrared and Raman lines of 41 crystals, half of the frequencies were within 1.6% and nine in ten within 7%, soft ones worst, but no intensity was compared with a measurement; none of those tests used our PAW files with 4f in the core."}, "notes": ["By symmetry, the optical modes are 21A, seen in Raman spectra alone; and 22B + 22E, seen in both Raman and infrared spectra.", "Only a few kinds of bond are examined in naming a mode's motion, so it may also stretch others.", "The lines are at their harmonic, transverse frequencies. Stability away from Γ wasn't calculated. Intensities are areas, averaged over directions and for a mole of the formula as it's written. A relative one has the largest as 100, and is null where symmetry forbids the line. Brackets give the direction of the field that is absorbed. Only the main shares of the kinetic energy are given.", "The remaining notes are on the crystal's structure and ground state.", "Sm is calculated as trivalent, with its 4f electrons held in the core, so their moment and levels are left out. Its PAW file is pslibrary's, regenerated with an added f projector that was set by agreement with VASP.", "Sm's empty 4f level may really lie below the conduction band, and narrow the gap.", "The gap in r²SCAN is usually too narrow, unless a real 4f level lies inside it."], "values": {"infrared_active_lines": 44, "strongest_line_cm-1": 929, "its_intensity_km_per_mol": 4075, "total_intensity_km_per_mol": 17851, "highest_polar_longitudinal_frequency_cm-1": 1034, "lines": [{"frequency_cm-1": 72, "symmetry": "B (∥ c)", "relative_intensity": 2, "raman_active": true, "kinetic_energy": "Na 62%, Sm 16%"}, {"frequency_cm-1": 81, "symmetry": "E (⊥ c)", "relative_intensity": 0, "raman_active": true, "kinetic_energy": "Sm 59%, O 32%"}, {"frequency_cm-1": 97, "symmetry": "A", "relative_intensity": null, "raman_active": true, "kinetic_energy": "O 52%, Sm 43%"}, {"frequency_cm-1": 100, "symmetry": "B (∥ c)", "relative_intensity": 7, "raman_active": true, "kinetic_energy": "Na 85%"}, {"frequency_cm-1": 107, "symmetry": "A", "relative_intensity": null, "raman_active": true, "kinetic_energy": "Sm 78%"}, {"frequency_cm-1": 108, "symmetry": "B (∥ c)", "relative_intensity": 0, "raman_active": true, "kinetic_energy": "Sm 49%, Na 30%"}, {"frequency_cm-1": 115, "symmetry": "E (⊥ c)", "relative_intensity": 0, "raman_active": true, "kinetic_energy": "Na 88%"}, {"frequency_cm-1": 117, "symmetry": "A", "relative_intensity": null, "raman_active": true, "kinetic_energy": "O 46%, Sm 45%"}, {"frequency_cm-1": 124, "symmetry": "B (∥ c)", "relative_intensity": 0, "raman_active": true, "kinetic_energy": "O 63%, F 25%", "motion": "turns SiO₄ groups"}, {"frequency_cm-1": 125, "symmetry": "E (⊥ c)", "relative_intensity": 0, "raman_active": true, "kinetic_energy": "Na 46%, Sm 35%"}, {"frequency_cm-1": 146, "symmetry": "E (⊥ c)", "relative_intensity": 6, "raman_active": true, "kinetic_energy": "Na 50%, Sm 25%, O 20%"}, {"frequency_cm-1": 146, "symmetry": "A", "relative_intensity": null, "raman_active": true, "kinetic_energy": "Na 83%"}, {"frequency_cm-1": 151, "symmetry": "B (∥ c)", "relative_intensity": 0, "raman_active": true, "kinetic_energy": "Na 55%, Sm 36%"}, {"frequency_cm-1": 156, "symmetry": "A", "relative_intensity": null, "raman_active": true, "kinetic_energy": "Na 48%, Sm 37%"}, {"frequency_cm-1": 160, "symmetry": "E (⊥ c)", "relative_intensity": 8, "raman_active": true, "kinetic_energy": "Na 51%, O 36%"}, {"frequency_cm-1": 167, "symmetry": "E (⊥ c)", "relative_intensity": 4, "raman_active": true, "kinetic_energy": "Na 48%, O 28%, Sm 16%"}, {"frequency_cm-1": 168, "symmetry": "A", "relative_intensity": null, "raman_active": true, "kinetic_energy": "Na 40%, O 28%, Sm 27%"}, {"frequency_cm-1": 169, "symmetry": "B (∥ c)", "relative_intensity": 0, "raman_active": true, "kinetic_energy": "Na 43%, O 35%, Sm 17%"}, {"frequency_cm-1": 179, "symmetry": "A", "relative_intensity": null, "raman_active": true, "kinetic_energy": "O 58%, Sm 26%"}, {"frequency_cm-1": 187, "symmetry": "E (⊥ c)", "relative_intensity": 6, "raman_active": true, "kinetic_energy": "Na 63%"}, {"frequency_cm-1": 191, "symmetry": "B (∥ c)", "relative_intensity": 26, "raman_active": true, "kinetic_energy": "O 68%, Sm 21%", "motion": "stretches Sm–O"}, {"frequency_cm-1": 205, "symmetry": "B (∥ c)", "relative_intensity": 1, "raman_active": true, "kinetic_energy": "Na 66%, O 20%"}, {"frequency_cm-1": 206, "symmetry": "E (⊥ c)", "relative_intensity": 7, "raman_active": true, "kinetic_energy": "O 39%, Sm 31%, Na 18%"}, {"frequency_cm-1": 208, "symmetry": "A", "relative_intensity": null, "raman_active": true, "kinetic_energy": "Na 72%, O 21%"}, {"frequency_cm-1": 218, "symmetry": "E (⊥ c)", "relative_intensity": 26, "raman_active": true, "kinetic_energy": "O 59%, Si 18%", "motion": "stretches Sm–O"}, {"frequency_cm-1": 222, "symmetry": "A", "relative_intensity": null, "raman_active": true, "kinetic_energy": "O 53%, Si 22%", "motion": "shifts SiO₄ groups"}, {"frequency_cm-1": 225, "symmetry": "B (∥ c)", "relative_intensity": 1, "raman_active": true, "kinetic_energy": "Sm 39%, O 37%, Na 19%"}, {"frequency_cm-1": 228, "symmetry": "E (⊥ c)", "relative_intensity": 5, "raman_active": true, "kinetic_energy": "O 58%, Sm 21%", "motion": "shifts SiO₄ groups"}, {"frequency_cm-1": 229, "symmetry": "B (∥ c)", "relative_intensity": 5, "raman_active": true, "kinetic_energy": "O 48%, Sm 22%, Si 19%"}, {"frequency_cm-1": 239, "symmetry": "A", "relative_intensity": null, "raman_active": true, "kinetic_energy": "O 78%"}, {"frequency_cm-1": 254, "symmetry": "B (∥ c)", "relative_intensity": 6, "raman_active": true, "kinetic_energy": "F 52%, O 33%"}, {"frequency_cm-1": 256, "symmetry": "A", "relative_intensity": null, "raman_active": true, "kinetic_energy": "O 66%, Si 17%"}, {"frequency_cm-1": 271, "symmetry": "B (∥ c)", "relative_intensity": 3, "raman_active": true, "kinetic_energy": "O 82%", "motion": "turns SiO₄ groups"}, {"frequency_cm-1": 280, "symmetry": "E (⊥ c)", "relative_intensity": 24, "raman_active": true, "kinetic_energy": "O 76%", "motion": "stretches Sm–O"}, {"frequency_cm-1": 300, "symmetry": "E (⊥ c)", "relative_intensity": 11, "raman_active": true, "kinetic_energy": "O 77%", "motion": "turns SiO₄ groups"}, {"frequency_cm-1": 304, "symmetry": "E (⊥ c)", "relative_intensity": 0, "raman_active": true, "kinetic_energy": "F 55%, O 35%"}, {"frequency_cm-1": 312, "symmetry": "A", "relative_intensity": null, "raman_active": true, "kinetic_energy": "O 78%", "motion": "turns SiO₄ groups"}, {"frequency_cm-1": 318, "symmetry": "B (∥ c)", "relative_intensity": 0, "raman_active": true, "kinetic_energy": "O 69%, Si 28%", "motion": "shifts SiO₄ groups"}, {"frequency_cm-1": 379, "symmetry": "B (∥ c)", "relative_intensity": 0, "raman_active": true, "kinetic_energy": "O 95%", "motion": "bends SiO₄ groups"}, {"frequency_cm-1": 385, "symmetry": "A", "relative_intensity": null, "raman_active": true, "kinetic_energy": "O 97%", "motion": "bends SiO₄ groups"}, {"frequency_cm-1": 390, "symmetry": "E (⊥ c)", "relative_intensity": 0, "raman_active": true, "kinetic_energy": "O 95%", "motion": "bends SiO₄ groups"}, {"frequency_cm-1": 407, "symmetry": "B (∥ c)", "relative_intensity": 0, "raman_active": true, "kinetic_energy": "O 92%", "motion": "bends SiO₄ groups"}, {"frequency_cm-1": 409, "symmetry": "A", "relative_intensity": null, "raman_active": true, "kinetic_energy": "O 97%", "motion": "bends SiO₄ groups"}, {"frequency_cm-1": 434, "symmetry": "E (⊥ c)", "relative_intensity": 0, "raman_active": true, "kinetic_energy": "O 86%", "motion": "bends SiO₄ groups"}, {"frequency_cm-1": 494, "symmetry": "B (∥ c)", "relative_intensity": 2, "raman_active": true, "kinetic_energy": "O 69%, Si 30%", "motion": "bends SiO₄ groups"}, {"frequency_cm-1": 500, "symmetry": "A", "relative_intensity": null, "raman_active": true, "kinetic_energy": "O 73%, Si 26%", "motion": "bends SiO₄ groups"}, {"frequency_cm-1": 503, "symmetry": "E (⊥ c)", "relative_intensity": 37, "raman_active": true, "kinetic_energy": "O 71%, Si 28%", "motion": "bends SiO₄ groups"}, {"frequency_cm-1": 515, "symmetry": "A", "relative_intensity": null, "raman_active": true, "kinetic_energy": "O 75%, Si 24%", "motion": "bends SiO₄ groups"}, {"frequency_cm-1": 519, "symmetry": "B (∥ c)", "relative_intensity": 7, "raman_active": true, "kinetic_energy": "O 69%, Si 30%", "motion": "bends SiO₄ groups"}, {"frequency_cm-1": 532, "symmetry": "E (⊥ c)", "relative_intensity": 7, "raman_active": true, "kinetic_energy": "O 74%, Si 25%", "motion": "bends SiO₄ groups"}, {"frequency_cm-1": 539, "symmetry": "A", "relative_intensity": null, "raman_active": true, "kinetic_energy": "O 76%, Si 23%", "motion": "bends SiO₄ groups"}, {"frequency_cm-1": 561, "symmetry": "E (⊥ c)", "relative_intensity": 1, "raman_active": true, "kinetic_energy": "O 87%", "motion": "bends SiO₄ groups"}, {"frequency_cm-1": 561, "symmetry": "B (∥ c)", "relative_intensity": 1, "raman_active": true, "kinetic_energy": "O 89%", "motion": "bends SiO₄ groups"}, {"frequency_cm-1": 843, "symmetry": "A", "relative_intensity": null, "raman_active": true, "kinetic_energy": "O 86%", "motion": "stretches Si–O"}, {"frequency_cm-1": 847, "symmetry": "B (∥ c)", "relative_intensity": 0, "raman_active": true, "kinetic_energy": "O 90%", "motion": "stretches Si–O"}, {"frequency_cm-1": 854, "symmetry": "E (⊥ c)", "relative_intensity": 20, "raman_active": true, "kinetic_energy": "O 90%", "motion": "stretches Si–O"}, {"frequency_cm-1": 893, "symmetry": "E (⊥ c)", "relative_intensity": 57, "raman_active": true, "kinetic_energy": "O 64%, Si 36%", "motion": "stretches Si–O antisymmetrically"}, {"frequency_cm-1": 899, "symmetry": "B (∥ c)", "relative_intensity": 1, "raman_active": true, "kinetic_energy": "O 58%, Si 42%", "motion": "stretches Si–O antisymmetrically"}, {"frequency_cm-1": 899, "symmetry": "A", "relative_intensity": null, "raman_active": true, "kinetic_energy": "O 66%, Si 34%", "motion": "stretches Si–O antisymmetrically"}, {"frequency_cm-1": 923, "symmetry": "A", "relative_intensity": null, "raman_active": true, "kinetic_energy": "O 58%, Si 42%", "motion": "stretches Si–O antisymmetrically"}, {"frequency_cm-1": 927, "symmetry": "E (⊥ c)", "relative_intensity": 1, "raman_active": true, "kinetic_energy": "O 57%, Si 43%", "motion": "stretches Si–O antisymmetrically"}, {"frequency_cm-1": 929, "symmetry": "B (∥ c)", "relative_intensity": 100, "raman_active": true, "kinetic_energy": "O 58%, Si 42%", "motion": "stretches Si–O antisymmetrically"}, {"frequency_cm-1": 956, "symmetry": "E (⊥ c)", "relative_intensity": 52, "raman_active": true, "kinetic_energy": "O 60%, Si 40%", "motion": "stretches Si–O antisymmetrically"}, {"frequency_cm-1": 966, "symmetry": "B (∥ c)", "relative_intensity": 0, "raman_active": true, "kinetic_energy": "O 62%, Si 37%", "motion": "stretches Si–O antisymmetrically"}, {"frequency_cm-1": 967, "symmetry": "A", "relative_intensity": null, "raman_active": true, "kinetic_energy": "O 58%, Si 41%", "motion": "stretches Si–O antisymmetrically"}]}, "structure": {"cell": {"a": 11.768, "c": 5.455}, "sites": [["Na", "2a", 0, 0, 0], ["Na", "8g", 0.0889, 0.3944, 0.4866], ["Sm", "8g", 0.1164, 0.8167, 0.4773], ["Si", "8g", 0.1026, 0.2474, 0.9898], ["O", "8g", 0.035, 0.2116, 0.7413], ["O", "8g", 0.0477, 0.1849, 0.2273], ["O", "8g", 0.1075, 0.3851, 0.0239], ["O", "8g", 0.2026, 0.7671, 0.0591], ["F", "2b", 0, 0, 0.5]], "relaxed_in": "r²SCAN", "starting_structure": "a calculated one from the Materials Project"}, "ground_state": {"method": "r²SCAN", "program": "our DFT code", "energy_above_hull_meV_per_atom": 0, "magnetic_order_without_4f_moments": "none"}, "notes_on_the_results": {"notes": ["The Born charges, as means over directions and each element's atoms, are 1.14 for Na, 3.76 for Sm, 2.92 for Si, −1.94 for O and −1.41 for F. A line's dipole needn't follow from the mean Born charges, since their principal values run from 2.26 to 3.39 for Si, from −3.00 to −1.17 for O and from −1.66 to −0.90 for F."]}, "run_times": {"this_property": ["Our DFT code, r²SCAN DFPT Γ-point phonons, permittivity and Born charges with their ground state (30 atoms, 24 k-points): 16 min on 16 vCPUs (Intel Xeon)."]}}